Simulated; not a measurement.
{"material": "amorphous B₀.₆Al₀.₄O₀.₉₁N₀.₃₉ on 4H-SiC", "family": "amorphous insulators on GaN and silicon carbide", "design": {"channel": "4H-SiC", "host": "B", "guest": "Al", "share": 0.4, "nitrogen": 0.3}, "what": "one cell of amorphous B₀.₆Al₀.₄O₀.₉₁N₀.₃₉", "formula": "Al24B36N24O54", "method": "Quenched from the melt with the learned potential PET-MAD, which also gave the vibrations, and relaxed with its cell in r²SCAN (our DFT code). The gap with vibrations is from one snapshot, so its difference from the gap at rest is noisy. A gap is at Γ. It passes over one filled level for every 20 anions, and up to as many empty ones that are spread over fewer than ten atoms. The optical permittivity is from r²SCAN in VASP.", "check_against_measurements": {"summary": "Barriers for holes were compared with 18 photoemission values from three groups, mostly of simple oxides on GaN. A change of insulator within one group's values was 0.63 eV off, against 1.03 eV for predicting no change, but among the metal oxides alone it was hardly better than predicting no change. Barriers for electrons failed the same check (1.6 eV off, no better than no change), and oxynitrides, the interface's own dipole and the other properties are unchecked.", "properties": {"barrier for holes": {"bar": "missed, with an error in a change of 0.63 eV, where 0.5 was allowed and predicting no change gives 1.03", "least_change_taken_as_resolved": "0.65 eV"}}, "failed": {"barrier for electrons": "an error in a change of 1.63 eV, against a bar of 0.50 and 1.60 for predicting no change"}}, "known_limit": "Against 12 measured cases on GaN and SiC, ten of this method's conduction edges were within about 0.8 eV, as often high as low. MgO's was about 3 eV too low, and that of an oxide of Al and Ti 1.5 eV too high. So a change in the barrier for electrons between insulators was no better than predicting none.", "caveats": ["By our own rule, a cell is partly crystallised if its cations' strongest Bragg peak is over half a perfect crystal's. Glassy ones have 0.15 to 0.4 of it, and some lie between.", "The hybrid's gaps of these glasses can miss those of real films by about 2 eV either way. Silica's is 9.9 eV against a measured 8.9 (Afanas'ev and Stesmans, 2000), and MgO's barriers on GaN are 2.3 eV for holes and 0.1 for electrons, against a measured 1.2 and 2.8 (Supardan and colleagues, 2019)."], "quench_ps": 14.4, "partly_crystallised": false, "density_g_cm3": 2.165, "optical_permittivity_zz": 2.612, "gap_ev": {"r2scan": 4.461, "hse06": 5.385, "dielectric_dependent_pbe0": 7.314, "dielectric_dependent_pbe0_with_vibrations": 6.982}, "cations": {"Al": {"anions_around": 4.25, "median_bond_angstrom": 1.835}, "B": {"anions_around": 2.861, "median_bond_angstrom": 1.401}}, "largest_force_left_ev_angstrom": 0.064, "structure_from_learned_potential": {"lattice_angstrom": [[12.074, 0.0, 0.0], [0.0, 12.074, 0.0], [0.0, 0.0, 12.074]], "sites_fractional": [["O", 0.9312, 0.4015, 0.8839], ["Al", 0.0446, 0.0526, 0.2767], ["O", 0.7211, 0.7651, 0.2622], ["O", 0.0819, 0.661, 0.523], ["Al", 0.3548, 0.9101, 0.765], ["O", 0.9166, 0.6117, 0.6726], ["Al", 0.7008, 0.8264, 0.7648], ["B", 0.9039, 0.8539, 0.826], ["B", 0.2799, 0.5209, 0.3224], ["O", 0.8778, 0.451, 0.0669], ["B", 0.1579, 0.6039, 0.4767], ["N", 0.8169, 0.346, 0.2798], ["N", 0.515, 0.1959, 0.574], ["O", 0.8169, 0.9962, 0.5542], ["B", 0.7627, 0.2421, 0.2941], ["O", 0.9931, 0.7378, 0.3217], ["B", 0.5896, 0.794, 0.9804], ["B", 0.403, 0.0876, 0.9533], ["B", 0.0083, 0.2859, 0.5451], ["O", 0.8133, 0.9988, 0.0161], ["Al", 0.9364, 0.9097, 0.6007], ["O", 0.4017, 0.9521, 0.6387], ["Al", 0.4128, 0.9178, 0.105], ["O", 0.0521, 0.5643, 0.1796], ["B", 0.3811, 0.5691, 0.7319], ["N", 0.3942, 0.5346, 0.2884], ["O", 0.2228, 0.3415, 0.6188], ["N", 0.7468, 0.1827, 0.1789], ["Al", 0.8043, 0.345, 0.1312], ["O", 0.2383, 0.1711, 0.7222], ["N", 0.3096, 0.6854, 0.0897], ["O", 0.9518, 0.3577, 0.6349], ["Al", 0.2194, 0.9641, 0.9236], ["B", 0.1045, 0.4795, 0.2257], ["O", 0.5957, 0.7547, 0.8628], ["B", 0.4955, 0.7075, 0.8119], ["O", 0.4352, 0.97, 0.2373], ["Al", 0.3456, 0.5315, 0.1331], ["B", 0.9133, 0.4798, 0.9676], ["O", 0.1735, 0.2019, 0.088], ["Al", 0.9373, 0.394, 0.3547], ["B", 0.5774, 0.1463, 0.6673], ["N", 0.5308, 0.1523, 0.7705], ["B", 0.5139, 0.1411, 0.4689], ["Al", 0.5629, 0.2106, 0.9023], ["B", 0.9962, 0.266, 0.701], ["O", 0.9763, 0.2854, 0.4443], ["O", 0.8106, 0.6972, 0.4854], ["O", 0.2693, 0.8849, 0.047], ["N", 0.4776, 0.5895, 0.79], ["N", 0.0471, 0.9792, 0.6805], ["Al", 0.8447, 0.061, 0.1634], ["O", 0.6627, 0.6118, 0.1595], ["O", 0.6858, 0.1074, 0.6432], ["O", 0.977, 0.8442, 0.4784], ["B", 0.6343, 0.4211, 0.9807], ["N", 0.9698, 0.22, 0.8031], ["Al", 0.0152, 0.0722, 0.8017], ["B", 0.4225, 0.7055, 0.0623], ["Al", 0.4062, 0.2704, 0.0822], ["B", 0.9466, 0.2891, 0.8989], ["B", 0.9124, 0.6908, 0.9789], ["O", 0.6315, 0.5351, 0.9796], ["B", 0.6505, 0.681, 0.2493], ["O", 0.9907, 0.0651, 0.1378], ["O", 0.058, 0.3949, 0.2757], ["O", 0.711, 0.9447, 0.8521], ["N", 0.0695, 0.2171, 0.6194], ["O", 0.0989, 0.0541, 0.9252], ["O", 0.9408, 0.5135, 0.4512], ["O", 0.5617, 0.0281, 0.4754], ["O", 0.734, 0.1918, 0.3916], ["Al", 0.7906, 0.0614, 0.4077], ["B", 0.2187, 0.1764, 0.188], ["O", 0.1657, 0.1293, 0.2739], ["N", 0.4826, 0.801, 0.0325], ["N", 0.574, 0.3842, 0.6456], ["B", 0.5611, 0.7259, 0.4397], ["N", 0.8966, 0.7961, 0.9253], ["Al", 0.3717, 0.1799, 0.7881], ["O", 0.5873, 0.3663, 0.889], ["O", 0.3846, 0.4089, 0.0739], ["O", 0.4824, 0.6046, 0.0803], ["N", 0.7486, 0.487, 0.5762], ["N", 0.4117, 0.2086, 0.9426], ["O", 0.8997, 0.9784, 0.8392], ["O", 0.6528, 0.1615, 0.0009], ["O", 0.5365, 0.2065, 0.1563], ["O", 0.2248, 0.485, 0.224], ["O", 0.905, 0.068, 0.3212], ["O", 0.5726, 0.6647, 0.5329], ["B", 0.0187, 0.8424, 0.3723], ["N", 0.88, 0.8168, 0.7156], ["B", 0.1852, 0.2383, 0.6525], ["N", 0.2292, 0.5518, 0.4178], ["B", 0.7187, 0.0056, 0.6185], ["Al", 0.5159, 0.9178, 0.5704], ["B", 0.5959, 0.5837, 0.0752], ["O", 0.6847, 0.809, 0.0312], ["N", 0.3468, 0.0293, 0.8659], ["O", 0.0753, 0.9191, 0.3199], ["Al", 0.4483, 0.1136, 0.2435], ["O", 0.93, 0.5899, 0.9346], ["O", 0.4698, 0.1698, 0.3742], ["O", 0.446, 0.0405, 0.0432], ["O", 0.9492, 0.24, 0.0008], ["N", 0.4016, 0.3303, 0.7156], ["B", 0.4798, 0.5928, 0.3137], ["Al", 0.0213, 0.7, 0.1787], ["O", 0.6537, 0.91, 0.6451], ["Al", 0.8973, 0.4899, 0.5918], ["O", 0.6748, 0.3662, 0.0661], ["B", 0.3076, 0.3971, 0.6701], ["O", 0.1222, 0.7737, 0.1098], ["Al", 0.9472, 0.6691, 0.4525], ["Al", 0.7096, 0.6339, 0.5618], ["Al", 0.8219, 0.8448, 0.057], ["N", 0.5662, 0.6608, 0.3321], ["N", 0.5444, 0.8403, 0.4433], ["N", 0.2049, 0.8787, 0.7937], ["B", 0.8522, 0.698, 0.697], ["Al", 0.0542, 0.145, 0.0364], ["B", 0.7991, 0.9845, 0.9057], ["N", 0.6983, 0.9537, 0.3449], ["B", 0.4912, 0.2993, 0.6336], ["N", 0.3046, 0.5145, 0.6817], ["B", 0.2297, 0.7751, 0.0833], ["B", 0.6433, 0.1851, 0.1105], ["B", 0.1301, 0.9219, 0.7267], ["O", 0.3339, 0.196, 0.1918], ["Al", 0.5112, 0.4333, 0.7788], ["B", 0.598, 0.9359, 0.4019], ["O", 0.4218, 0.7813, 0.7795], ["B", 0.6657, 0.4247, 0.6031], ["B", 0.7438, 0.8754, 0.2704], ["O", 0.8991, 0.7136, 0.095], ["O", 0.8215, 0.9111, 0.1931], ["O", 0.734, 0.6904, 0.7015]]}, "structure_after_r2scan": {"lattice_angstrom": [[11.934, 0.45, -0.035], [0.45, 11.797, -0.295], [-0.035, -0.295, 12.214]], "sites_fractional": [["O", 0.906, 0.3814, 0.8737], ["Al", 0.0516, 0.0378, 0.2699], ["O", 0.7374, 0.7632, 0.2689], ["O", 0.0815, 0.6378, 0.5238], ["Al", 0.3714, 0.9204, 0.7491], ["O", 0.8962, 0.5883, 0.6755], ["Al", 0.6517, 0.8401, 0.7626], ["B", 0.9015, 0.8377, 0.818], ["B", 0.3008, 0.5133, 0.3447], ["O", 0.8744, 0.4384, 0.0615], ["B", 0.1696, 0.5785, 0.4908], ["N", 0.8258, 0.3455, 0.2756], ["N", 0.5107, 0.2173, 0.5786], ["O", 0.822, 0.9929, 0.5512], ["B", 0.7673, 0.2476, 0.2933], ["O", 0.0025, 0.717, 0.3133], ["B", 0.592, 0.7913, 0.999], ["B", 0.3962, 0.091, 0.9532], ["B", 0.0125, 0.2747, 0.5341], ["O", 0.8125, 0.993, 0.015], ["Al", 0.9417, 0.891, 0.5979], ["O", 0.398, 0.9618, 0.622], ["Al", 0.4055, 0.9271, 0.1142], ["O", 0.0812, 0.5518, 0.1443], ["B", 0.3526, 0.5971, 0.7613], ["N", 0.4119, 0.5334, 0.3047], ["O", 0.2017, 0.358, 0.647], ["N", 0.7447, 0.1849, 0.1779], ["Al", 0.8003, 0.3418, 0.1298], ["O", 0.2438, 0.175, 0.7235], ["N", 0.315, 0.6932, 0.1088], ["O", 0.9259, 0.334, 0.6163], ["Al", 0.2315, 0.9513, 0.9148], ["B", 0.1215, 0.4828, 0.2213], ["O", 0.6044, 0.7395, 0.8896], ["B", 0.5101, 0.7178, 0.825], ["O", 0.4331, 0.9869, 0.2434], ["Al", 0.3503, 0.5413, 0.1528], ["B", 0.9013, 0.4631, 0.9605], ["O", 0.1654, 0.1905, 0.0827], ["Al", 0.9486, 0.3884, 0.3481], ["B", 0.5776, 0.16, 0.6665], ["N", 0.5314, 0.1538, 0.7681], ["B", 0.5101, 0.165, 0.4708], ["Al", 0.5591, 0.211, 0.9027], ["B", 0.9838, 0.2474, 0.6855], ["O", 0.002, 0.2774, 0.4297], ["O", 0.813, 0.702, 0.4929], ["O", 0.2643, 0.8884, 0.0484], ["N", 0.4535, 0.6158, 0.8137], ["N", 0.0558, 0.9563, 0.6791], ["Al", 0.847, 0.0556, 0.1618], ["O", 0.6862, 0.6067, 0.16], ["O", 0.6897, 0.1211, 0.6392], ["O", 0.9841, 0.8283, 0.4703], ["B", 0.6285, 0.4214, 0.9832], ["N", 0.9567, 0.1993, 0.7832], ["Al", 0.0077, 0.0499, 0.799], ["B", 0.4285, 0.7072, 0.0805], ["Al", 0.399, 0.2754, 0.0849], ["B", 0.9304, 0.2671, 0.8828], ["B", 0.911, 0.6768, 0.9684], ["O", 0.6345, 0.5368, 0.9807], ["B", 0.6695, 0.6788, 0.2516], ["O", 0.9937, 0.0527, 0.1331], ["O", 0.0673, 0.4103, 0.2751], ["O", 0.6991, 0.9435, 0.8556], ["N", 0.076, 0.212, 0.6125], ["O", 0.0989, 0.0343, 0.9162], ["O", 0.9318, 0.5047, 0.4496], ["O", 0.5618, 0.0482, 0.4686], ["O", 0.7405, 0.2042, 0.3912], ["Al", 0.7977, 0.0662, 0.4056], ["B", 0.213, 0.1732, 0.1827], ["O", 0.1693, 0.1158, 0.2634], ["N", 0.481, 0.8013, 0.0452], ["N", 0.5546, 0.4127, 0.6565], ["B", 0.5651, 0.742, 0.4283], ["N", 0.8918, 0.7827, 0.9166], ["Al", 0.373, 0.19, 0.7896], ["O", 0.5775, 0.3686, 0.8927], ["O", 0.3814, 0.4185, 0.0771], ["O", 0.4951, 0.606, 0.1058], ["N", 0.7247, 0.4932, 0.5601], ["N", 0.4072, 0.213, 0.9427], ["O", 0.891, 0.9674, 0.8357], ["O", 0.645, 0.159, 0.0039], ["O", 0.5296, 0.2118, 0.1607], ["O", 0.2382, 0.4957, 0.2457], ["O", 0.9115, 0.0655, 0.3177], ["O", 0.5655, 0.6953, 0.528], ["B", 0.0266, 0.8246, 0.3655], ["N", 0.8989, 0.7993, 0.7075], ["B", 0.1827, 0.2441, 0.66], ["N", 0.2595, 0.5249, 0.4491], ["B", 0.7219, 0.0127, 0.613], ["Al", 0.5174, 0.9337, 0.5534], ["B", 0.609, 0.5825, 0.084], ["O", 0.6829, 0.8185, 0.0512], ["N", 0.3518, 0.0263, 0.8634], ["O", 0.0814, 0.9017, 0.3179], ["Al", 0.4414, 0.133, 0.2516], ["O", 0.9227, 0.5697, 0.926], ["O", 0.4621, 0.1995, 0.3796], ["O", 0.4231, 0.0491, 0.05], ["O", 0.9387, 0.2159, 0.9812], ["N", 0.391, 0.3452, 0.73], ["B", 0.5005, 0.5882, 0.3197], ["Al", 0.0289, 0.6892, 0.1655], ["O", 0.6511, 0.925, 0.6362], ["Al", 0.8765, 0.4765, 0.5808], ["O", 0.6644, 0.3682, 0.0715], ["B", 0.2869, 0.4133, 0.696], ["O", 0.1181, 0.7794, 0.1082], ["Al", 0.9493, 0.6603, 0.4497], ["Al", 0.7029, 0.6503, 0.5596], ["Al", 0.8249, 0.8399, 0.0523], ["N", 0.5837, 0.6605, 0.33], ["N", 0.5479, 0.8588, 0.4219], ["N", 0.234, 0.8609, 0.7802], ["B", 0.8469, 0.6926, 0.6951], ["Al", 0.0502, 0.1275, 0.0301], ["B", 0.7916, 0.9784, 0.9056], ["N", 0.7043, 0.9649, 0.3371], ["B", 0.479, 0.3224, 0.6424], ["N", 0.2804, 0.5329, 0.7187], ["B", 0.2278, 0.7818, 0.0895], ["B", 0.6383, 0.1867, 0.1135], ["B", 0.1474, 0.9, 0.7195], ["O", 0.3215, 0.2135, 0.1936], ["Al", 0.4928, 0.451, 0.7944], ["B", 0.6018, 0.9532, 0.39], ["O", 0.4943, 0.8127, 0.7596], ["B", 0.6424, 0.4449, 0.6026], ["B", 0.7545, 0.8761, 0.267], ["O", 0.905, 0.7037, 0.0844], ["O", 0.8316, 0.9053, 0.1905], ["O", 0.7242, 0.7085, 0.7005]]}, "run_times": ["r²SCAN and HSE06 on the channel's crystal in our DFT code (8 atoms): 8 s on 16 vCPUs (Intel Xeon).", "melt, quench and vibrations of the glass with PET-MAD, 6 runs (138 atoms): 3,059 to 3,346 s each on 4 vCPUs (AMD EPYC).", "r²SCAN relaxation of the glass in our DFT code, 6 runs (138 atoms): 122 to 780 s each on 16 vCPUs (AMD EPYC, Intel Xeon).", "levels of the glass in our DFT code, once with HSE06 and twice with dielectric-dependent PBE0, 6 runs (138 atoms): 186 to 564 s each on 16 vCPUs (AMD EPYC, Intel Xeon).", "melt and quench of the insulator on the channel with PET-MAD, 10 runs (305 atoms): 953 to 2,760 s each on 16 vCPUs (AMD EPYC, Intel Xeon).", "r²SCAN relaxation of the stack in our DFT code, 10 runs (401 atoms): 177 to 413 s each on 16 vCPUs (AMD EPYC, Intel Xeon)."]}